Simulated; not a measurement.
{"formula": "LaAuAl", "space_group": "Imm2", "property": "Bader charges", "method": {"name": "r²SCAN, with Bader's analysis of the density", "program": "our DFT code", "known_error": "In our tests on over 100 crystals, our DFT code's and VASP's mean charges of an element differed by 0.01 e in the median, and by about 0.3 e at most, in perchlorates, where our DFT code's match a calculation with all the electrons."}, "notes": ["Sites are numbered by element in the order of the structure's list, and are given only where an element's atoms differ by 0.05 e or more.", "A Bader charge is not an oxidation state: in a salt it's usually smaller, and in an alloy it also counts how the atoms share the space.", "Our own script averages the atoms' charges, and gives any maximum of the density on a bond between two like atoms of a non-metal or metalloid to those atoms.", "Electrons between the atoms, as in an electride, count as an atom's unless the density has a maximum there.", "The values leave out spin–orbit coupling."], "structure": {"cell": {"a": 4.649, "b": 7.726, "c": 7.909}, "sites": [["La", "2a", 0, 0, 0], ["La", "2b", 0, 0.5, 0.0674], ["Au", "4d", 0, 0.2242, 0.369], ["Al", "4d", 0, 0.3122, 0.7022]], "relaxed_in": "r²SCAN", "starting_structure": "a calculated one from the Open Quantum Materials Database"}, "values": {"mean_charges_e": {"La": 1.48, "Au": -2.1, "Al": 0.61}, "charges_of_unlike_sites_e": {"La1": 1.44, "La2": 1.52}, "mean_basin_volumes_Å3": {"La": 22.7, "Au": 32.5, "Al": 15.8}}, "ground_state": {"method": "r²SCAN", "program": "our DFT code", "energy_above_hull_meV_per_atom": 0, "magnetic_order": "none"}, "run_times": {"this_property": ["Our DFT code, r²SCAN single point with Bader charges (6 atoms, 720 k-points): 37 s on 4 vCPUs (AMD EPYC)."]}}